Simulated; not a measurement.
{"formula": "YPd3Ga2", "space_group": "P6/mmm", "property": "optical response and colour of a metal", "method": {"name": "r²SCAN", "program": "dft", "known_error": "In our tests on 21 metals, its reflectance near 633 nm missed the measured one by 4 percentage points in the median, but by 19 to 28 in copper, TiN and AuAl₂, and in an earlier test by 38 in VN."}, "notes": ["The spectrum is that of independent particles, without local fields or spin–orbit coupling. The free electrons' damping isn't calculated, but taken as 0.1 eV. The transitions between bands are smeared by 0.1 eV, and their lifetimes, which would smooth peaks and dips, are left out.", "A reflectance is a flat surface's at normal incidence, and the colour is that of its mirror reflection in daylight. They and ε are means over polarisations. The film is free-standing and has that mean ε, and the sunlight is AM1.5G. The sphere is far smaller than the wavelength, and a value for a range is a mean over photon energy. The dip is the lowest clear local minimum from 390 to 750 nm, and its place is only rough.", "The lowest plasmon is taken as the first energy at which ε₁ rises through zero with an ε₂ under 2, or under 5 if that zero is sharp. The strongest peak of energy loss can lie far higher."], "values": {"unscreened_plasma_energy_of_free_electrons_eV": 5.55, "least_unscreened_plasma_energy_over_polarisations_eV": 3.93, "polarisation_of_plasmon_and_onset": "along c", "lowest_plasmon_eV": 6.48, "interband_onset_eV": null, "reflectance_percent": {"450 nm": 38, "550 nm": 58, "633 nm": 60, "650 nm": 61}, "permittivity_at_633_nm": {"ε1": -5.1, "ε2": 12}, "dip_in_reflectance": {"wavelength_nm": 430, "reflectance_percent": 38}, "interband_ε2": {"0.5 eV": 34, "0.75 eV": 30, "1 eV": 29, "1.25 eV": 23, "1.5 eV": 16, "2 eV": 11, "3 eV": 9.5, "5 eV": 5.7}, "plasmonic_quality_−ε1/ε2_at_633_nm": 0.43, "colour_CIELAB": {"L*": 80, "a*": -4, "b*": 18, "C*": 19}, "sunlight_absorbed_by_an_opaque_piece_percent": 39, "daylight_through_a_10_nm_film_percent": 39, "width_of_hyperbolic_range_eV": 0.0, "absorption_of_a_small_sphere_in_water_um2_per_um3": {"400 to 700 nm": 23, "700 to 1350 nm": 5.5}, "mean_interband_ε2_from_800_to_2500_nm": 26}, "structure": {"cell": {"a": 5.533, "c": 3.957}, "sites": [["Y", "1a", 0, 0, 0], ["Pd", "3g", 0.5, 0, 0.5], ["Ga", "2c", "1/3", "2/3", 0]], "relaxed_in": "r²SCAN", "starting_structure": "a calculated one from the Alexandria database"}, "ground_state": {"method": "r²SCAN", "program": "dft", "energy_above_hull_meV_per_atom": 49, "magnetic_order": "none"}, "notes_on_the_results": {"notes": ["The free electrons' plasma energy is 5.55 eV (3.9 across c and 7.9 along c). The plasmon is given for light polarised along c, where the crystal conducts best. That polarisation's ε₁ first rises through zero at 2.88 eV, but with an ε₂ of 5.3 that is too damped to count as a plasmon. The lowest zero that is sharp, or has little loss, is the plasmon at 6.48 eV. By axis, the lowest plasmons are: none under 8 eV (a zero at 2.48 eV is too damped) across c and 6.48 eV (a zero at 2.88 eV is too damped) along c.", "Up to 8 eV, the mean ε₂ of the transitions between bands has a local peak of 11 at 3.7 eV. For light polarised along c, the ε₂ of the transitions between bands is already over 1 at 0.3 eV, the lowest energy that is looked at, so no onset is given. A clear window, in which it stays under 1 just above the plasmon, is looked for only where the plasmon lies under 5 eV.", "At 633 nm, by axis, ε is −0.27 + 14i across c and −15 + 6.7i along c. Depending on the polarisation, it reflects 49% across c and 82% along c, a contrast of 33 points.", "Between 0.5 and 5 eV, a small sphere of it in water absorbs with its most prominent peak at 2.56 eV, where its cross-section for each volume is 35 μm² per μm³ and ε is −4.4 + 4.4i for the polarisation that absorbs most. By 5 eV that cross-section has risen further, to 87. The sphere's plasmon needs ε₁ near −3.5 and a small ε₂.", "From 4.14 eV to 4.63 eV, ε₁ is negative for one polarisation and positive for another, and that is the widest of several such stretches. But to count as hyperbolic it has to be larger in size than ε₂ in both, and no such range is 0.05 eV wide. Within that stretch it comes nearest at 4.48 eV, where ε is 1.2 + 7.8i across c and −4.1 + 8.4i along c.", "The remaining notes are on the crystal's structure and ground state.", "The crystal lies 49 meV per atom above another structure of this formula, one from Alexandria in space group P6_3/mmc."]}, "run_times": {"this_property": ["r²SCAN single point with independent-particle optics (6 atoms, 704 k-points, 100 bands, k·p interpolation between the k-points): 79 s on 4 vCPUs (Intel Xeon)."]}}